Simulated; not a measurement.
{"formula": "Ti3Pd7", "space_group": "C2/m", "property": "orbital make-up of the electronic states", "method": {"name": "r²SCAN, with Löwdin's projections of the states", "program": "our DFT code", "known_error": "In our tests on 61 crystals, our DFT code and VASP agreed within 0.05 eV on a centre and 1 point on a share nine times in ten, but another choice of orbitals often changes a share by 10 to 60% of itself, and typically moves a centre by 0.1 eV, or by 0.3 for an early metal's d and 0.7 for a metal's p."}, "notes": ["Our DFT code projects the states on free atoms' orbitals, made orthogonal by Löwdin's method, and our own script averages over energy, so counts and shares are approximate.", "A shell's centre is the mean energy of the middle 80% of its filled states, over all its element's atoms, and its marks are the means around their 10% and 90% points. Its count includes its share of the bonds, so a formally empty shell has one too.", "Energies are from the Fermi level, and states are counted down to −12 eV, or −17 for Ti 3d. A shell may have gaps between its marks, so its centre is a mean and needn't be a level. Weight in a distant band can pull a mark far out, and the centre too.", "Densities of states are of both spins, and are converged to about 5%, except beside narrow peaks and in dips. Those at the Fermi level are averaged over about 0.1 eV, so beside a steep edge they take in its tail.", "The rest of the states lies in shells that aren't named, such as most elements' outer s, or in no orbital, as between the atoms. Most metals' empty p shells aren't projected on, so their neighbours' counts and shares take in part of that weight."], "caution": "The crystal's structure or ground state is in some doubt; see the notes after the results.", "values": {"filled_shells": {"Ti 3d": {"electrons_per_atom": 2.7, "centre_eV": -2.48, "lower_mark_eV": -5.2, "upper_mark_eV": -0.2}, "Pd 4d": {"electrons_per_atom": 9.3, "centre_eV": -3.64, "lower_mark_eV": -5.4, "upper_mark_eV": -1.8}}, "states_at_the_fermi_level_per_eV_per_atom": 0.56, "mean_states_per_eV_per_atom_in_ranges_from_the_fermi_level": {"−1.5 to 0 eV": 0.59, "−0.3 to 0 eV": 0.54, "0 to 0.3 eV": 0.53, "0 to 1.5 eV": 1.23}, "shares_at_the_fermi_level_percent": {"Ti 3d": 63, "Pd 4d": 22, "the rest": 15}, "states_at_the_fermi_level_per_eV_per_atom_of_its_element": {"Ti 3d": 1.19, "Pd 4d": 0.18}}, "structure": {"cell": {"a": 14.153, "b": 3.911, "c": 5.516, "beta": 102.21}, "sites": [["Ti", "2a", 0, 0, 0], ["Ti", "4i", 0.1942, 0, 0.6209], ["Pd", "2c", 0, 0, 0.5], ["Pd", "4i", 0.201, 0, 0.1176], ["Pd", "4i", 0.3958, 0, 0.6875], ["Pd", "4i", 0.4038, 0, 0.1924]], "relaxed_in": "r²SCAN", "starting_structure": "a calculated one from the Alexandria database"}, "ground_state": {"method": "r²SCAN", "program": "our DFT code", "energy_above_hull_meV_per_atom": 27, "magnetic_order": "antiferromagnetic", "kind_of_order_is_decided_in_this_method": false}, "notes_on_the_results": {"notes": ["Within 1.5 eV of the Fermi level the density of states, per eV and atom and averaged over about 0.1 eV, is highest (1.66) at +0.75 eV. Within 1.5 eV of the Fermi level it is lowest (0.34) at −0.50 eV.", "The remaining notes are on the crystal's structure and ground state.", "The magnetic order is undecided, since the lowest states are too close to rank with confidence. DFT often gives a metal weak moments that the real one lacks, so this one's may not be real."]}, "run_times": {"this_property": ["Our DFT code, r²SCAN single point with density of states (20 atoms, 10×10×10 k-mesh, 18×18×18 k-mesh for the density of states, spin-polarised): 21 min on 16 vCPUs (AMD EPYC)."]}}